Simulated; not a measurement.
{"formula": "AgCu2AsTe4", "space_group": "I-42m", "property": "plasma frequency and Fermi velocity", "method": {"name": "r²SCAN+rVV10", "program": "The DFT code and BoltzTraP2 26.3.1", "known_error": "In our tests on 28 metals, its plasma frequencies missed the measured ones by 13% in the median and were mostly too high, most of all in the magnets Fe and FeSn, at 1.7 and 2.6 times the measured."}, "notes": ["BoltzTraP2 interpolated the bands from 625 irreducible k-points. The sums over the Fermi surface are at 300 K, without spin–orbit coupling. The plasma frequency is Drude's, unscreened. All electrons are taken to have one mean free path λ, which isn't calculated. Correlations that make electrons heavier are left out.", "The remaining notes are on the crystal's structure and ground state.", "r²SCAN+rVV10 puts Cu's and Ag's filled d levels too high, so such a compound's gap is typically 0.6 to 1.1 eV too narrow, and can close."], "caution": "Some of these results are doubtful; see the notes after them.", "structure": {"cell": {"a": 6.131, "c": 11.72}, "sites": [["Ag", "2a", 0, 0, 0], ["Cu", "4d", 0, 0.5, 0.25], ["As", "2b", 0, 0, 0.5], ["Te", "8i", 0.243, 0.243, 0.3622]], "relaxed_in": "r²SCAN+rVV10", "starting_structure": "a calculated one from the Alexandria database"}, "values": {"plasma_frequency_eV": 1.29, "rms_fermi_velocity_1e5_m_per_s": 3.5, "resistivity_times_mean_free_path_1e-16_ohm_m2": 106, "lowest_plasma_frequency_eV": 1.29, "highest_plasma_frequency_eV": 1.31, "resistivity_times_mean_free_path_along_best_axis_1e-16_ohm_m2": 105, "resistivity_times_mean_free_path_along_worst_axis_1e-16_ohm_m2": 107}, "ground_state": {"method": "r²SCAN+rVV10", "program": "dft", "energy_above_hull_meV_per_atom": 30, "magnetic_order": "none"}, "notes_on_the_results": {"notes": ["The plasma frequency is 1.29 eV in the ab plane and 1.31 along c, with a root mean square of 1.29.", "The resistivity times λ is 105 × 10⁻¹⁶ Ω m² in the ab plane and 107 along c, with a harmonic mean of 106.", "In this method it has few carriers, whose number rests on a slight overlap of the bands, so these figures are only rough."]}, "run_times": {"this_property": ["r²SCAN+rVV10 single point with band energies (8 atoms, 200 k-points, bands at 46 k-points): 15 s on 4 vCPUs (AMD EPYC).", "r²SCAN+rVV10 single point with band energies, 6 runs (8 atoms, 200 k-points): from 9 s (bands at 100 k-points) to 34 s (bands at 625 k-points) on 16 vCPUs (AMD EPYC), summing to 2.5 min.", "BoltzTraP2, band interpolation and Boltzmann transport, 4 runs (8 atoms, 4 bands): from 2 s (100 irreducible k-points) to 4 s (625 irreducible k-points) on 4 vCPUs (Intel Xeon), summing to 12 s.", "Together these used 42 vCPU-minutes."]}}